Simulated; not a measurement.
{"material": "amorphous Ta₅₇Ti₃₀Al₈La₅ oxide", "family": "amorphous high-κ oxides", "design": {"base": "Ta", "second": "Ti", "second_percent": 30, "third": "Al", "third_percent": 8, "fourth": "La", "fourth_percent": 5, "nitrogen": 0}, "nominal_atomic_percent": {"Al": 2.48, "La": 1.55, "O": 68.94, "Ta": 17.7, "Ti": 9.32}, "method": "The learned potential PET-MAD-S 1.6 cooled 6 melts of about 101 atoms (starting temperature 3900 to 4300 K) at 85 to 95 K/ps, with its pressure corrected to DFT's, to 45% of their starting temperature, and then to 300 K in a few ps. r²SCAN+rVV10 then relaxed each glass's atoms and volume at 0 K. Springs kept the hot anions from pairing. So fast a quench leaves more disorder than a real glass has, and the composition may really crystallise or unmix. VASP then calculated the cells in r²SCAN+rVV10 at one k-point, without spin. A cell counts as relaxed if no force is over 0.15 eV/Å. A learned potential proposes how the ions follow a strain or a field, and directions in which it slides are pinned. That can leave one cell's modulus a fifth too high. The moduli are Voigt's averages, an upper bound. Neighbours are counted within 1.32 times the cation's usual distance to its three nearest anions, and their means are over the cations. The mean bond length averages each kind of bond's median. The formation energy is from the elements' crystals and molecules, whose runs had their own cutoff and k-meshes, with no correction. The electrons' responses are plain r²SCAN's. The spectrum is of independent electrons on a finer mesh, with the empty bands raised by HSE06's shift. Tauc's line is fitted where α is 30,000 to 200,000 per cm, and no gap is given where it ends well below the cells' lowest transitions. The index is at 633 nm, from ε∞ in a finite field, with that spectrum's dispersion.", "check_against_measurements": {"summary": "Against measurements on dense films and bulk glasses of oxides and oxynitrides, this method's mean error, and its root-mean-square error in a change, were: density 1% low and 5% (45 cases); Young's modulus 18% low and 21% (29 cases); index 1% high and 3% (34 cases); dielectric constant κ 3% low and 37% (76 cases); Tauc gap 13% low and 23% (31 cases, and 1 with no value). Over amorphous materials of all sorts, they were 1% high and 2% for 50 bond lengths, and 1% high and 13% for 53 coordination numbers. No formation energy or thermal conductivity was compared.", "properties": {"density": {"bar": "met", "least_change_taken_as_resolved": "12%"}, "Young's modulus": {"bar": "missed, with an error in a change of 21% (23% among films), against a bar of 11% and 64% for predicting no change", "least_change_taken_as_resolved": "26%"}, "refractive index": {"bar": "missed, with an error in a change of 4.1% among films, against a bar of 3.5% and 19% for predicting no change", "least_change_taken_as_resolved": "7%"}, "dielectric constant κ": {"bar": "missed, with an error in a change of 37% (45% among films), against a bar of 15% and 90% for predicting no change", "least_change_taken_as_resolved": "57%"}, "Tauc gap": {"bar": "missed, with an error in a change of 23%, against a bar of 9% and 39% for predicting no change", "least_change_taken_as_resolved": "26%"}, "mean bond length": {"bar": "missed, with an error in a change of 2.7% among films, against a bar of 2% and 22% for predicting no change", "least_change_taken_as_resolved": "4%"}, "mean coordination number": {"bar": "missed, with an error in a change of 13% (15% among films), against a bar of 10% and 69% for predicting no change", "least_change_taken_as_resolved": "17%"}}}, "density_g_per_cm3": {"mean": 6.398, "standard_error": 0.082, "cells": 6}, "youngs_modulus_gpa": {"mean": 97.958, "standard_error": 5.223, "cells": 6}, "refractive_index": {"mean": 2.15, "standard_error": 0.015, "cells": 4}, "static_dielectric_constant": {"mean": 19.9, "standard_error": 0.675, "cells": 4}, "tauc_gap_ev": {"mean": 4.323, "standard_error": 0.076, "cells": 4}, "mean_coordination": {"mean": 5.559, "standard_error": 0.084, "cells": 6}, "mean_bond_length_angstrom": {"mean": 1.976, "standard_error": 0.011, "cells": 6}, "formation_energy_ev_per_atom": {"mean": -3.15, "standard_error": 0.008, "cells": 6}, "reuss_lower_bound_on_youngs_modulus_gpa": 89.662, "neighbours": {"Al": {"O": {"number": 4.467, "median_distance_angstrom": 1.786}}, "La": {"O": {"number": 7.5, "median_distance_angstrom": 2.499}}, "O": {"Al": {"number": 0.161, "median_distance_angstrom": 1.786}, "La": {"number": 0.18, "median_distance_angstrom": 2.499}, "Ta": {"number": 1.472, "median_distance_angstrom": 1.967}, "Ti": {"number": 0.693, "median_distance_angstrom": 1.903}}, "Ta": {"O": {"number": 5.738, "median_distance_angstrom": 1.967}}, "Ti": {"O": {"number": 5.161, "median_distance_angstrom": 1.903}}}, "spectrum": {"note": "Near and below the gap it includes the defect states that so fast a quench leaves.", "photon_energy_ev": [3.3, 3.8, 4.3, 4.8, 5.3, 5.8, 6.3, 6.8, 7.3], "epsilon_2": [0.0, 0.0, 0.035, 0.547, 2.12, 3.964, 5.053, 5.455, 5.452]}, "notes_on_the_results": {"remarks": ["HSE06's highest filled and lowest empty levels at Γ, which may be a defect's, lie 4.48, 3.92, 4.43, 4.18 eV apart in the cells. It puts the six levels on each side of the gap 1.17 eV further apart, on average, than r²SCAN does.", "Tauc's line is fitted to the cells' mean r²SCAN spectrum of independent electrons, raised by that much, where α is 30,000 to 200,000 cm⁻¹. α first reaches 10,000 cm⁻¹ at 4.50 eV and 100,000 cm⁻¹ at 5.05 eV.", "The cells' own indices are 2.156, 2.182, 2.153, 2.111, and those cells' mean density is 6.413 g/cm³."]}, "run_times": ["melt and quench on the learned potential PET-MAD-S 1.6 (with VASP's single points, to correct its pressure), 6 runs (99 to 103 atoms): 7,035 to 10,640 s each on 4 vCPUs (AMD EPYC).", "r²SCAN+rVV10 relaxation in VASP, 6 runs (99 to 103 atoms): 1,015 to 5,071 s each on 16 vCPUs (AMD EPYC, Intel Xeon).", "r²SCAN response to a field in VASP, 4 runs (100 to 103 atoms): 2,098 to 3,649 s each on 16 vCPUs (AMD EPYC).", "r²SCAN+rVV10 force constants in VASP, 4 runs (100 to 103 atoms): 705 to 1,748 s each on 16 vCPUs (AMD EPYC, Intel Xeon).", "r²SCAN+rVV10 elastic constants in VASP, 6 runs (99 to 103 atoms): 1,231 to 2,433 s each on 16 vCPUs (AMD EPYC, Intel Xeon).", "HSE06 levels in VASP, 4 runs (100 to 103 atoms): 398 to 670 s each on 16 vCPUs (AMD EPYC, Intel Xeon).", "r²SCAN optical spectrum in VASP, 4 runs (100 to 103 atoms): 752 to 990 s each on 16 vCPUs (AMD EPYC, Intel Xeon).", "r²SCAN response to a field in VASP (again, by damped steps, as the Born charges had missed their sum rule) (103 atoms): 3,934 s on 16 vCPUs (AMD EPYC)."]}